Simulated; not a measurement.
{"formula": "CaLaAuTe3", "space_group": "Cmcm", "property": "Bader charges", "method": {"name": "r²SCAN+rVV10, with Bader's analysis of the density", "program": "our DFT code", "known_error": "In our tests on over 100 crystals, our DFT code's and VASP's mean charges of an element differed by 0.01 e in the median, and by about 0.3 e at most, in perchlorates, where our DFT code's match a calculation with all the electrons."}, "notes": ["Sites are numbered by element in the order of the structure's list, and are given only where an element's atoms differ by 0.05 e or more.", "A Bader charge is not an oxidation state: in a salt it's usually smaller, and in an alloy it also counts how the atoms share the space.", "Our own script averages the atoms' charges, and gives any maximum of the density on a bond between two like atoms of a non-metal or metalloid to those atoms.", "The values leave out spin–orbit coupling.", "The remaining notes are on the crystal's structure and ground state.", "Without spin–orbit coupling, a narrow gap in r²SCAN+rVV10 of a compound of Sb, Te, Hg or Tl can be too wide as well as too narrow.", "With spin–orbit coupling a gap in r²SCAN+rVV10 is usually too narrow, so it needn't be nearer the real one than the gap without."], "structure": {"cell": {"a": 4.347, "b": 14.545, "c": 11.681}, "sites": [["Ca", "4c", 0, 0.234, 0.25], ["La", "4a", 0, 0, 0], ["Au", "4c", 0, 0.5282, 0.25], ["Te", "4c", 0, 0.9031, 0.25], ["Te", "8f", 0, 0.348, 0.571]], "relaxed_in": "r²SCAN+rVV10", "starting_structure": "a calculated one from the Alexandria database"}, "values": {"mean_charges_e": {"Ca": 1.5, "La": 1.72, "Au": -0.48, "Te": -0.91}, "charges_of_unlike_sites_e": {"Te1": -0.85, "Te2": -0.95}, "mean_basin_volumes_Å3": {"Ca": 15.6, "La": 22.6, "Au": 26.5, "Te": 40.0}}, "ground_state": {"method": "r²SCAN+rVV10", "program": "our DFT code", "energy_above_hull_meV_per_atom": 86, "magnetic_order": "none"}, "run_times": {"this_property": ["Our DFT code, r²SCAN+rVV10 single point with Bader charges (12 atoms, 120 k-points): 39 s on 4 vCPUs (AMD EPYC)."]}}